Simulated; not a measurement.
{"formula": "Y4In2O", "space_group": "P2_1/m", "property": "vacancy", "of": {"defect": "O vacancy", "charge": 0}, "method": {"name": "r²SCAN supercell, relaxed in a fixed cell", "program": "dft", "known_error": "In 25 pure metals the vacancy's energy was 0.3 eV from the measured one on average and up to 1.1 eV off, and O's in twelve oxides 0.8 eV and up to 1.9; no alloy or metallic compound was checked, and of magnetic compounds only two oxides, whose O vacancies were 0.3 and 0.9 eV too high."}, "notes": ["It is in a ferromagnetic supercell of 56 atoms that repeats every 11.4 Å.", "In the compound the chemical potential of O is at most its element's, and wherever it is lower, the vacancy costs less by as much."], "caution": "The crystal's structure or ground state is in some doubt; see the notes after the results.", "structure": {"cell": {"a": 6.37, "b": 6.851, "c": 9.068, "beta": 110.67}, "sites": [["Y", "2e", 0.0807, 0.25, 0.3513], ["Y", "2e", 0.1311, 0.25, 0.9497], ["Y", "4f", 0.464, 0.5024, 0.7236], ["In", "2e", 0.6926, 0.25, 0.0268], ["In", "2e", 0.8115, 0.25, 0.5873], ["O", "2e", 0.2984, 0.25, 0.208]], "relaxed_in": "r²SCAN", "starting_structure": "a calculated one from the Alexandria database"}, "values": {"formation_energy_with_its_atom_put_in_its_element_eV": 6.65, "the_same_with_no_atom_moved_eV": 6.77, "element_as": "O₂ molecules", "change_of_net_moment_muB": -0.2}, "ground_state": {"method": "r²SCAN", "program": "dft", "energy_above_hull_meV_per_atom": 40, "magnetic_order": "ferromagnetic", "kind_of_order_is_decided_in_this_method": false}, "notes_on_the_results": {"notes": ["Relaxing moves the nearest atoms: 4 Y by between 0.03 Å inwards and 0.15 Å outwards.", "A learned potential (PET-OMat) gave DFT its first guess, and found no other low minimum by pushing the atoms around this vacancy.", "The remaining notes are on the crystal's structure and ground state.", "The magnetic order is undecided, since a rougher run with opposed spins, which are slight within the atomic spheres, ended near or below parallel spins and wasn't followed up. DFT often gives a metal weak moments that the real one lacks, so this one's may not be real."]}, "run_times": {"this_property": ["The learned potential PET-OMat, relaxations of a supercell with a vacancy (55 atoms, 1 defect position): 37 s on 16 vCPUs (AMD EPYC).", "r²SCAN relaxation in a fixed cell, 2 runs (12 k-points, spin-polarised): 4.3 min (55 atoms, 6 steps) and 14 min (56 atoms, 4 steps) on 16 vCPUs (Intel Xeon).", "r²SCAN single point, 3 runs (spin-polarised): from 68 s (55 atoms, 12 k-points) to 22 min (55 atoms, 100 k-points) on 16 vCPUs, summing to 25 min.", "r²SCAN single point (14 atoms, 48 k-points, spin-polarised): 98 s on 4 vCPUs (Intel Xeon).", "Together these used 12 vCPU-hours.", "Its runs, timed or not, include those on the perfect crystal, but not any shared ones behind its element's energy."]}}